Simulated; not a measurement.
{"step": "CNH2* → NH2* + C*", "face": "hexagonal MoSi₂(10-11)", "about": "Part of a network of reactions for the thermal atomic layer deposition of MoSi2 on itself. The slab was cut from the crystal at rev-vdW-DF2's lattice (a = 4.612, c = 6.600 Å), and is 6.8 Å thick, with its lowest 45% of atoms held and Si outermost. In rev-vdW-DF2 it had the lowest surface energy, by only 0.7%, of 24 endings of 6 low-index faces that aren't polar, each in its smallest cell, at chemical potentials midway between those of the film's equilibria with its two neighbouring solids. In rev-vdW-DF2's tests of this slab with Cl, CO and an adatom, a finer k-mesh than the energies' moved an energy of adsorption by up to 0.02 eV (1.5%), a wider cell (where the site was the same) by 0.02 eV (1.3%), and more held layers by 0.03 eV (2.0%), where the percentages are of those energies' mean size. The solid MoSi2 of a cycle's reactions is the usual form, against which this one's static energy is +0.028 eV an atom in rev-vdW-DF2. The film is taken to be this form of the crystal, though it may grow in another, or be amorphous.", "method": "Plane-wave PAW DFT in our DFT code. rev-vdW-DF2 made the structures and vibrations, from starts that learned potentials proposed, and r²SCAN+rVV10, optB88-vdW and RPBE are single points on those structures. optB88-vdW is close kin to rev-vdW-DF2, so their agreement shows little, and RPBE has no dispersion, so it binds large fragments too weakly. A star marks what is adsorbed. Each fragment is alone in its cell on a clean face, where a film that grows is crowded and rough. Energies are electronic, with no zero-point energy unless they say so. The slab is Mo18Si42, with its lowest 27 atoms held, in a cell of 1.07 nm² by 22.5 Å, with a dipole correction. Its k-mesh is 2×2 shifted for structures and 3×3 for energies, which are extrapolated from a Gaussian smearing of 0.2 eV. Each energy had a search for lower electronic states. rev-vdW-DF2's also tested for a magnet, and the other methods have spin only where it found one. Wavenumbers are with the slab held still, so by the reduced mass the stretch of a bond to one of its atoms is too low, by up to about half where that atom is much the lighter. Reactants and products are each at their lowest found, and apart, from runs that aren't among those timed here. Atoms count as bonded within 1.22 times the sum of their covalent radii plus 0.1 Å, and hollows of different stacking aren't told apart.", "search": "The learned potential PET-MAD began 18 scans and 40 guesses with the bonds half made, and refined the lowest, which it also tried at 24 other places. Another learned potential climbed from 32 copies of the lowest tops. DFT tried 2 of the lowest paths, and a lower one may exist. Moves between sites and conformers are taken to be faster than the step. One calculator jumped between all these structures, which is the likely cause of any warning on its trajectory's energy.", "known_errors": ["Against 15 barriers of small molecules on Ru, Rh, Ir and NiAl, derived from measurements (three are those of functionals that match molecular beams, one of them RPBE), the mean absolute error was 0.41 eV (46% of the mean size) in rev-vdW-DF2, 0.50 (55%) in r²SCAN+rVV10, 0.35 (39%) in optB88-vdW and 0.16 (18%) in RPBE. On average rev-vdW-DF2 put the 7 from the gas 0.56 eV (77%) too low, the 5 splittings on the surface 0.29 eV (31%) too low and the 3 recombinations 0.28 eV (22%) too high. In rev-vdW-DF2, 29 differences between them of over 0.2 eV (0.87 on average) were 58% off, and 86% had the right sign. So rev-vdW-DF2 missed our pass mark (0.2 eV and 25%, with differences under 50% off and 85% right in sign). RPBE met it. Trends between faces are barely tested. No measured case had a halogen, a precursor or a large ligand, or was on Mo or a silicide.", "A random 162 steps were searched again on PET-MAD alone, about three times as hard and from another seed. In rev-vdW-DF2 its top was over 0.1 eV lower (about 14% of a typical barrier) in 24, and that much higher in 11. Only 10 of the lower ones were converged saddles that lead to the products, and those were at most 0.5 eV lower.", "As a test of the program alone, VASP made r²SCAN+rVV10 single points on the same structures for 1099 steps of smaller fragments without spin. Its barriers differed from our DFT code's by a mean 0.004 eV (0.6% of their mean size), and by at most 0.03."], "outcome": "The top is a saddle that was converged on DFT's forces, with a negative curvature along its mode. DFT relaxations from its two sides gave the structures before and after it. Those could stop at 0.05 eV/Å, so either may be a shelf and no true minimum.", "top_above_the_reactants_eV": {"rev-vdW-DF2": 1.32, "r²SCAN+rVV10": 1.37, "optB88-vdW": 1.29, "RPBE": 1.45, "range": "0.16 eV, 12% of their mean size (0.08 eV without RPBE)"}, "reaction_energy_eV": {"rev-vdW-DF2": -1.01, "r²SCAN+rVV10": -1.25, "optB88-vdW": -1.0, "RPBE": -0.8, "range": "0.45 eV, 44% of their mean size (0.25 eV without RPBE)", "signs": "agree"}, "rates": {"about": "By transition-state theory, at kT/h over the highest in free energy of the top and the two sides, with no tunnelling, diffusion or count of equivalent paths. Where two fragments meet, a constant is per site, and is to be multiplied by both coverages. The adsorbate's atoms vibrate harmonically on a rigid slab, with imaginary modes and those under 50 cm⁻¹ raised to that, which understates the entropy of what is loosely bound.", "°C": [200, 300, 400], "forward": {"rev-vdW-DF2_zero_point_change_to_the_top_eV": -0.06, "rev-vdW-DF2_prefactor_over_the_top_at_300_°C_per_s": "2.6e+12", "log10_rate_constant_per_s": {"rev-vdW-DF2": [-1.0, 1.4, 3.1], "r²SCAN+rVV10": [-1.6, 0.9, 2.6], "optB88-vdW": [-0.7, 1.6, 3.2], "RPBE": [-2.4, 0.2, 2.0], "range": [1.7, 1.4, 1.2], "range_without_RPBE": [0.9, 0.7, 0.6]}}, "backward": {"rev-vdW-DF2_zero_point_change_to_the_top_eV": -0.04, "rev-vdW-DF2_prefactor_over_the_top_at_300_°C_per_s": "9.9e+12", "log10_rate_constant_per_s": {"rev-vdW-DF2": [-11.4, -7.1, -4.1], "r²SCAN+rVV10": [-14.6, -9.7, -6.3], "optB88-vdW": [-11.1, -6.8, -3.8], "RPBE": [-10.6, -6.4, -3.5], "range": [4.0, 3.3, 2.8], "range_without_RPBE": [3.5, 2.9, 2.5]}}}, "in_rev-vdW-DF2": {"apart": {"CNH2*": "C to 1 Mo and 1 Si", "C*": "C to 2 Mo and 3 Si", "NH2*": "N to 1 Mo and 1 Si"}, "along_the_path": {"before": {"eV_against_the_top_on_the_structures_mesh": -1.21, "parting_C1–N2_Å": 1.43, "bonded": "C to 1 Mo and 2 Si; N to 1 Mo"}, "top": {"eV_against_the_top_on_the_structures_mesh": 0.0, "parting_C1–N2_Å": 1.97, "bonded": "C to 1 Mo and 2 Si; N to 1 Mo and 1 Si"}, "after": {"eV_against_the_top_on_the_structures_mesh": -1.05, "parting_C1–N2_Å": 2.77, "bonded": "C to 1 Mo and 2 Si; N to 1 Mo and 1 Si"}}, "at_the_top": {"bonds_to_the_slab_Å": {"C1–Si(s)": [1.89, 1.9], "C1–Mo(s)": [2.12], "N2–Mo(s)": [2.26], "N2–Si(s)": [2.28]}, "own_bonds_Å": {"N2–H3": 1.02, "N2–H4": 1.03}, "bader_charge_e": -1.8, "bader_charges_e": {"C1": -1.53, "N2": -1.05, "H3": 0.4, "H4": 0.39}, "work_function_eV": {"clean": 5.07, "with_it": 4.6}, "d_band_centre_of_the_bonded_atoms_when_clean_eV": -0.1, "largest_move_of_a_slab_atom_Å": 0.54, "wavenumbers_cm-1": "560i 215 331 392 450 589 645 846 898 1459 3320 3437", "structure_Å": "C1 0.00 0.00 0.47; N2 -1.67 -0.98 0.83; H3 -1.98 -0.34 1.57; H4 -1.24 -1.81 1.25; Mo(s) -1.15 -0.33 -1.27; Si(s) 1.27 -1.03 -0.48; Si(s) -0.03 1.87 0.15; Si(s) -3.69 -1.79 0.15"}}, "run_times": ["a search for a fragment's poses with the learned potential PET-MAD (64 atoms): 123 s on 16 vCPUs (AMD EPYC).", "a search for a step's saddles with the learned potential PET-MAD (64 atoms): 450 s on 16 vCPUs (AMD EPYC).", "rev-vdW-DF2 search for a saddle and its ends in our DFT code, with the learned potential PET-MAD choosing the steps (64 atoms): 198 s on 16 vCPUs (AMD EPYC).", "rev-vdW-DF2 relaxation of a slab in our DFT code (60 atoms): 35 s on 16 vCPUs (Intel Xeon).", "rev-vdW-DF2 single point on a slab in our DFT code, with a search for lower electronic states, 3 runs (60 to 64 atoms): 17 to 202 s each on 16 vCPUs (AMD EPYC).", "r²SCAN+rVV10 single point on a slab in our DFT code, with a search for lower electronic states, 2 runs (60 to 64 atoms): 61 to 96 s each on 16 vCPUs (AMD EPYC, Intel Xeon).", "optB88-vdW single point on a slab in our DFT code, with a search for lower electronic states, 2 runs (60 to 64 atoms): 51 to 101 s each on 16 vCPUs (Intel Xeon).", "RPBE single point on a slab in our DFT code, with a search for lower electronic states, 2 runs (60 to 64 atoms): 34 to 75 s each on 16 vCPUs (Intel Xeon).", "searches for saddles and their ends with a learned potential, and not DFT (64 atoms): 31 s on one shared H100.", "rev-vdW-DF2 force constants of an adsorbate by finite differences in our DFT code (64 atoms): 205 s on 16 vCPUs (AMD EPYC)."]}